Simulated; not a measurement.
{"formula": "C9H10EuN3O9", "space_group": "P-1", "property": "band gap and magnetic moments under pressure", "method": {"name": "r²SCAN+rVV10, from cells of slightly less and more volume with the shape and atoms relaxed, at 0 K", "program": "dft", "known_error": "In our tests of r²SCAN on nine mostly stiff crystals without moments, the gap's dE/d ln V was on average 1.0 eV from the measured one and its dE/dP 7 meV per GPa, though a soft crystal's error per GPa can be many times that, and those tests say nothing of a magnet's slopes."}, "notes": ["The remaining notes are on the crystal's structure and ground state.", "r²SCAN puts Eu's filled 4f levels too high, which narrows the gap of a compound of divalent Eu or closes it, and its volume can be 5% too small. It also binds trivalent Eu too weakly, by about 0.6 eV for each Eu atom beyond its usual error, in our test against measurement.", "Beside the open 4f shell of trivalent Ce, Eu or Yb, the gap in r²SCAN+rVV10 usually opens at the 4f levels, and was 4 to 8 times too narrow in our tests on five oxides.", "r²SCAN+rVV10 can choose the wrong magnetic order, or give one to a crystal that really has none."], "caution": "The crystal's structure or ground state is in some doubt; see the notes after the results.", "values": {"gap_slope_with_pressure_meV_per_GPa": null, "gap_slope_with_log_volume_eV": null, "least_direct_gap_slope_with_log_volume_eV": null, "log_moment_slope_with_log_volume": null, "hydrostatic_bulk_modulus_GPa": null}, "structure": {"cell": {"a": 7.995, "b": 9.111, "c": 10.081, "alpha": 66.05, "beta": 73.41, "gamma": 81.64}, "sites": [["Eu", "2i", 0.1199, 0.4428, 0.2049], ["C", "2i", 0.0263, 0.5887, 0.4562], ["C", "2i", 0.0659, 0.7833, 0.8888], ["C", "2i", 0.1822, 0.9175, 0.8449], ["C", "2i", 0.223, 0.9513, 0.9575], ["C", "2i", 0.2509, 1.0043, 0.6937], ["C", "2i", 0.3312, 0.0735, 0.9225], ["C", "2i", 0.3663, 0.1236, 0.6577], ["C", "2i", 0.4054, 0.1572, 0.7697], ["C", "2i", 0.4776, 0.4652, 0.9491], ["O", "2i", -0.0115, 0.786, 0.794], ["O", "2i", 0.013, 0.3222, 0.4705], ["O", "2i", 0.0493, 0.671, 0.0155], ["O", "2i", 0.1041, 0.6299, 0.3211], ["O", "2i", 0.1812, 0.9573, 0.367], ["O", "2i", 0.1958, 0.5094, 0.7264], ["O", "2i", 0.321, 0.4359, 0.9728], ["O", "2i", 0.3394, 0.2293, 0.2857], ["O", "2i", 0.3983, 0.5568, 0.1506], ["N", "2i", 0.4478, 0.6864, 0.4555], ["N", "2i", 0.4603, 0.2239, 0.5215], ["N", "2i", 0.4791, 0.7239, 0.3079], ["H", "2i", 0.0944, 0.0296, 0.319], ["H", "2i", 0.1218, 0.8574, 0.4314], ["H", "2i", 0.1648, 0.8794, 0.0741], ["H", "2i", 0.2197, 0.9778, 0.608], ["H", "2i", 0.2516, 0.4694, 0.8099], ["H", "2i", 0.2812, 0.5696, 0.6348], ["H", "2i", 0.3007, 0.1185, 0.3268], ["H", "2i", 0.3578, 0.1021, 1.0087], ["H", "2i", 0.3973, 0.2348, 0.3578], ["H", "2i", 0.421, 0.6637, 0.267]], "relaxed_in": "r²SCAN+rVV10", "starting_structure": "a measured one from the Crystallography Open Database"}, "ground_state": {"method": "r²SCAN+rVV10", "program": "dft", "energy_above_hull_meV_per_atom": 159, "band_gap_eV": 0.32, "magnetic_order": "ferromagnetic", "kind_of_order_is_decided_in_this_method": false}, "notes_on_the_results": {"notes": ["Under pressure the structure rearranges, with atoms moving by up to 0.06 Å, so the numbers that follow may be far off, and don't count as results. With 1% less and more volume (steps of 0.01 in ln V), and the shape and atoms relaxed, in the same magnetic order, the pressure changes by +0.20 and −0.18 GPa, which is a bulk modulus of 19.0 GPa. Each 1% of volume changes a by 0.23%, b by 0.57% and c by 0.14%, and the angles too. The r²SCAN+rVV10 gap changes by +2 meV when squeezed and by −3 meV when stretched, so dE/d ln V is −0.24 eV and dE/dP is 12.5 meV per GPa. The least direct gap changes by +2 meV when squeezed and by −2 meV when stretched, so its dE/d ln V is −0.20 eV and its dE/dP is 10.8 meV per GPa. The integral of the spin density's size, which is 0.20 μB per atom, changes by −0.05% when squeezed and by +0.05% when stretched, so d ln m/d ln V is 0.05. The net moment doesn't change.", "The remaining notes are on the crystal's structure and ground state.", "Its Eu has a moment of about 6 μB, which marks it as trivalent, or nearly so. The real trivalent ion has no moment in its ground state, since its orbital moment, which is left out here, cancels its spin. r²SCAN+rVV10 also puts its one empty majority-spin 4f level at or just above the Fermi level, which closes any real gap or makes it far too narrow.", "The magnetic order is undecided, since the lowest states are too close to rank with confidence."]}, "run_times": {"this_property": ["r²SCAN+rVV10 relaxation in a fixed cell, 9 runs (64 atoms, 60 k-points, spin-polarised): from 86 s (1 step) to 7.1 min (10 steps) on 16 vCPUs (AMD EPYC), summing to 42 min.", "r²SCAN+rVV10 single point with band energies, 3 runs (64 atoms, 60 k-points, bands at 65 k-points, spin-polarised): 86 s to 1.7 min each on 16 vCPUs (AMD EPYC), summing to 4.7 min.", "Together these used 13 vCPU-hours."]}}